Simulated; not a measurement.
{"formula": "MgIr2Ga", "space_group": "P4/mmm", "property": "Bader charges", "method": {"name": "r²SCAN, with Bader's analysis of the density", "program": "our DFT code", "known_error": "In our tests on over 100 crystals, our DFT code's and VASP's mean charges of an element differed by 0.01 e in the median, and by about 0.3 e at most, in perchlorates, where our DFT code's match a calculation with all the electrons."}, "notes": ["A Bader charge is not an oxidation state: in a salt it's usually smaller, and in an alloy it also counts how the atoms share the space.", "Our own script averages the atoms' charges, and gives any maximum of the density on a bond between two like atoms of a non-metal or metalloid to those atoms.", "Electrons between the atoms, as in an electride, count as an atom's unless the density has a maximum there.", "The values leave out spin–orbit coupling."], "values": {"mean_charges_e": {"Mg": 1.63, "Ir": -1.19, "Ga": 0.76}, "mean_basin_volumes_Å3": {"Mg": 4.5, "Ir": 20.6, "Ga": 10.4}}, "structure": {"cell": {"a": 4.291, "c": 3.053}, "sites": [["Mg", "1a", 0, 0, 0], ["Ir", "2e", 0, 0.5, 0.5], ["Ga", "1c", 0.5, 0.5, 0]], "relaxed_in": "r²SCAN", "starting_structure": "a calculated one from the Open Quantum Materials Database"}, "ground_state": {"method": "r²SCAN", "program": "our DFT code", "energy_above_hull_meV_per_atom": 0, "magnetic_order": "none"}, "run_times": {"this_property": ["Our DFT code, r²SCAN single point with Bader charges (4 atoms, 3,630 k-points): 17 s on 4 vCPUs (AMD EPYC)."]}}